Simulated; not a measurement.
{"formula": "MgTa2O6", "space_group": "Pbcn", "property": "elastic stiffness", "method": {"name": "r²SCAN, from the stresses under strains of about 1% with the atoms relaxed, at 0 K", "program": "dft", "known_error": "In our tests of r²SCAN on semiconductors and insulators without moments, the bulk modulus was typically 6% from the measured one (167 crystals), and the shear modulus 4%, mostly too high (57)."}, "notes": ["The constants are the independent ones, in Voigt's notation, with x along a and y in the plane of a and b.", "The first three moduli are a polycrystal's, as Hill's means of Reuss's and Voigt's bounds, and they give the sound speeds and the Debye temperature. The hydrostatic bulk modulus is a single crystal's, in the limit of zero pressure. The minimum conductivity is Cahill's estimate of what vibrations alone would carry in the same solid fully disordered, at high temperature, and isn't the crystal's.", "An elastically stable crystal can still have unstable vibrations.", "The values leave out spin–orbit coupling.", "The remaining notes are on the crystal's structure and ground state.", "In a wide-gap oxide of Ti, V, Nb, Ta, Mo or W, the gap in r²SCAN is typically 0 to 15% below the measured edge of absorption, by our tests."], "values": {"bulk_modulus_GPa": 156, "shear_modulus_GPa": 83.8, "young_modulus_GPa": 213, "poisson_ratio": 0.27, "elastically_stable": true, "elastic_constants_GPa": {"C11": 241, "C12": 113, "C13": 119, "C22": 235, "C23": 86.4, "C33": 296, "C44": 92.1, "C55": 102, "C66": 80.7}, "density_g_per_cm3": 7.84, "hydrostatic_bulk_modulus_GPa": 155, "bulk_modulus_bounds_GPa": [155, 156], "shear_modulus_bounds_GPa": [82.4, 85.3], "universal_anisotropy_index": 0.19, "bulk_over_shear_modulus": 1.86, "young_moduli_along_x_y_z_GPa": [165, 179, 232], "linear_compressibilities_along_x_y_z_per_TPa": [2.04, 2.61, 1.8], "longitudinal_sound_speed_km_per_s": 5.84, "transverse_sound_speed_km_per_s": 3.27, "mean_sound_speed_km_per_s": 3.64, "debye_temperature_K": 482, "minimum_lattice_thermal_conductivity_W_per_m_K": 1.4}, "measured": ["Measured on MgTa2O6 (P42/mnm): bulk modulus 205.8 GPa (powder, high-pressure synchrotron X-ray diffraction)."], "structure": {"cell": {"a": 14.19, "b": 5.713, "c": 5.038}, "sites": [["Mg", "4c", 0, 0.1606, 0.25], ["Ta", "8d", 0.1598, 0.3215, 0.7424], ["O", "8d", 0.0793, 0.1155, 0.5902], ["O", "8d", 0.0962, 0.3952, 0.0712], ["O", "8d", 0.2442, 0.3745, 0.4176]], "relaxed_in": "r²SCAN", "starting_structure": "a guess, made by putting other elements into another crystal's structure, and relaxing or resizing it with learned potentials"}, "ground_state": {"method": "r²SCAN", "program": "dft", "energy_above_hull_meV_per_atom": 0, "magnetic_order": "none"}, "run_times": {"this_property": ["r²SCAN relaxation in a fixed cell for the elastic constants, 7 runs (36 atoms, 50 k-points): from 19 s (4 steps) to 32 s (5 steps) on 16 vCPUs (AMD EPYC), summing to 3.2 min."]}}